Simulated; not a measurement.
{"material": "amorphous Si₇₀Al₃₀ oxynitride with 32% N", "nominal_atomic_percent": {"Al": 11.56, "N": 19.67, "O": 41.79, "Si": 26.98}, "how_its_cells_were_made": "The learned potential PET-MAD-S 1.6 cooled 6 melts of about 100 atoms (starting temperature 3700 to 4100 K) at 82 to 91 K/ps, with its pressure corrected to DFT's, to 45% of their starting temperature, and then to 300 K in a few ps. VASP, in r²SCAN+rVV10 without spin, then relaxed each glass's atoms and volume at 0 K. Springs kept the hot anions from pairing. So fast a quench leaves more disorder than a real glass has, and the composition may really crystallise or unmix.", "cell": "Number 2 of 6. One cell's values scatter about the glass's.", "atoms_in_the_cell": {"Al": 11, "N": 19, "O": 42, "Si": 27}, "structure": {"method": "A learned potential's quench, last relaxed in r²SCAN+rVV10 by our DFT code.", "cubic_cell_side_angstrom": 10.675, "positions_angstrom": {"Al": [[2.96, 3.83, 4.29], [9.08, 8.85, 4.57], [5.42, 0.2, 6.72], [8.9, 6.12, 2.74], [5.43, 1.88, 1.45], [5.37, 4.06, 9.56], [7.03, 6.27, 0.72], [8.35, 3.59, 4.56], [8.37, 4.69, 7.68], [10.34, 6.06, 5.43], [9.74, 2.26, 8.63]], "N": [[10.59, 1.15, 9.84], [1.86, 4.89, 8.38], [0.46, 2.19, 7.49], [3.79, 4.41, 10.61], [10.31, 10.17, 4.48], [9.58, 4.98, 4.16], [5.96, 1.08, 3.02], [9.75, 9.22, 0.19], [7.9, 6.49, 7.71], [7.56, 5.19, 2.0], [1.23, 3.37, 4.76], [9.49, 2.32, 3.82], [7.94, 7.61, 10.27], [5.28, 3.62, 1.91], [6.19, 1.69, 5.95], [6.61, 3.72, 4.2], [9.92, 6.46, 1.16], [10.35, 6.91, 8.92], [2.73, 1.58, 9.65]], "O": [[1.52, 0.03, 0.95], [7.46, 10.25, 9.59], [1.61, 10.61, 7.91], [2.82, 2.67, 6.79], [8.66, 7.64, 3.5], [6.86, 9.88, 6.91], [1.72, 0.84, 5.27], [2.88, 2.38, 1.62], [3.36, 7.31, 4.44], [3.67, 7.04, 7.02], [0.45, 4.24, 2.21], [8.26, 1.29, 7.85], [4.48, 4.3, 8.06], [2.99, 4.69, 2.77], [9.81, 0.58, 1.87], [1.69, 9.02, 6.06], [3.38, 6.83, 9.63], [5.9, 7.48, 1.11], [4.13, 2.58, 4.37], [8.06, 10.36, 3.82], [3.3, 4.93, 5.78], [4.29, 0.54, 0.55], [6.44, 5.53, 9.84], [9.11, 9.17, 7.93], [5.12, 0.67, 8.37], [5.84, 8.89, 3.36], [8.36, 3.41, 6.35], [1.35, 6.83, 2.68], [3.93, 10.24, 6.19], [1.29, 6.45, 5.64], [6.97, 3.53, 8.25], [1.97, 9.34, 3.51], [9.59, 7.65, 5.97], [5.41, 6.12, 3.28], [7.22, 9.94, 1.38], [5.52, 2.35, 10.26], [9.64, 4.09, 8.97], [3.69, 7.95, 2.09], [1.44, 5.6, 0.19], [10.08, 5.24, 6.96], [3.37, 9.09, 8.45], [5.63, 7.79, 8.65]], "Si": [[5.7, 2.27, 4.36], [3.67, 3.91, 1.53], [0.17, 5.26, 8.43], [4.04, 7.66, 8.46], [9.75, 7.48, 10.5], [1.27, 10.02, 4.82], [5.22, 7.58, 2.54], [6.2, 4.69, 2.87], [9.28, 7.56, 7.62], [8.01, 9.31, 0.12], [2.69, 5.39, 9.87], [3.09, 4.16, 7.31], [1.39, 2.23, 6.05], [2.85, 6.55, 5.74], [1.28, 1.26, 8.73], [6.67, 10.22, 2.9], [9.51, 0.65, 3.49], [2.71, 9.77, 7.12], [4.43, 1.24, 9.64], [10.58, 0.07, 0.52], [0.71, 5.75, 1.61], [2.66, 1.12, 0.64], [7.2, 2.43, 7.04], [10.65, 3.63, 3.66], [7.91, 10.27, 8.03], [2.51, 7.86, 3.16], [6.91, 6.89, 8.98]]}}, "density": {"method": "The volume that VASP's r²SCAN+rVV10 gave after the learned potential's quench.", "known_error": "It was 4% from the measured density (root mean square) in 45 oxide glasses and dense films.", "g_per_cm3": 2.72}, "thermal_conductivity": {"method": "Calculated by the harmonic theory of Allen and Feldman, in r²SCAN+rVV10 without spin, by our plane-wave PAW DFT code. That relaxed the cell's atoms again at its volume, to 0.003 eV/Å, and found its force constants by perturbation theory, at 500 eV and Γ. They were interpolated to 4×4×4 wavevectors, with the long-ranged forces of the Born charges. A mode's diffusivity sums its couplings to the others by the heat flux, and we gave that sum's delta function a Gaussian's standard deviation of 1.6 meV, which is four spacings of the lower half of the modes. The modes have Bose–Einstein statistics, and the structure is frozen at every temperature. Anharmonicity, the long free paths of sound waves, any electrons' heat and a film's interfaces are left out.", "known_error": "It usually reads low, and it failed its check on films. For about 55 bulk oxide glasses at room temperature, it gave a median 0.8 of the measured value, and 0.65 to 1.1 for eight in ten. About a quarter of those were measured as diffusivities, which we multiplied by our own heat capacities. For 19 oxide and nitride films the median was 0.8 too, but that range was 0.5 to 1.6, and it predicted the changes between one laboratory's films no better than assuming none. In–Zn and In–Ga–Zn oxides read 0.45 to 0.75, and no oxide of Hf or Zr could be checked. Other temperatures are nearly unchecked, and the cold values can be much lower still, as Si₃N₄'s was at 100 K.", "at_300_k_w_per_m_k": 1.12, "along_x_y_and_z_at_300_k_w_per_m_k": [1.08, 1.17, 1.1], "by_temperature_w_per_m_k": {"100 K": 0.459, "150 K": 0.702, "200 K": 0.883, "250 K": 1.02, "300 K": 1.12, "400 K": 1.25, "500 K": 1.33, "600 K": 1.38}}, "dielectric_response": {"method": "Perturbation theory in r²SCAN+rVV10 by our DFT code, on a shifted 2×2×2 mesh, with the ions' part from the harmonic modes at Γ. One soft mode can dominate that part in a cell.", "known_error": "These weren't themselves checked against measurements. In 356 oxide cells both constants were a median 2% above those of a method in VASP, whose static constant erred by about 25% against measured oxides. That one was 1.6 to 1.8 times too high for five of nine films with much La or Zr, and only 0.4 to 0.6 of the four highest measured constants, those of Nb₂O₅, SrTa₂O₆, LaLuO₃ and a bismuth borate.", "electronic_dielectric_constant": 2.88, "static_dielectric_constant": 6.43, "mean_born_charges_e": {"Al": 2.69, "N": -2.15, "O": -1.8, "Si": 3.22}}, "run_times": ["r²SCAN+rVV10 relaxation, perturbation theory with a field and Allen–Feldman sums in our DFT code (99 atoms): 368 s on 16 vCPUs (AMD EPYC)."]}